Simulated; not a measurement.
{"formula": "Mn2InCr3Se8", "space_group": "R-3m", "property": "dielectric response", "method": {"name": "r²SCAN finite displacements for the vibrations and the Born charges, by forces and Berry phases, and HSE06 perturbation theory for the electronic permittivity, at 0 K, in its magnetic order", "program": "dft", "known_error": "In our tests of this method on magnetic insulators in which HSE06 gave a value, most of them with a U, the electronic permittivity was typically 5% from the measured one (12 crystals, whose mean errors reached 10%), and the static one typically 7% (15, many measured at room temperature, whose mean errors reached 21%)."}, "notes": ["The indices and the reflectance, at normal incidence, hold well below the gap and above the vibrations, and the polarisability is by Clausius and Mossotti's relation. A single permittivity is a mean over directions, and the single index and the reflectance follow from the mean electronic permittivity. The principal indices are listed lowest first, and the birefringence is their spread.", "Tensors have x along a and y in the plane of a and b, and a Born tensor is that of the atom at its site's listed position, with a row for each direction of the field. An element's sites are numbered in the structure's order.", "The listed frequencies are harmonic, at Γ and transverse, with each degenerate set given once. Stability away from Γ wasn't calculated.", "The remaining notes are on the crystal's structure and ground state.", "r²SCAN can choose the wrong magnetic order, or give one to a crystal that really has none."], "caution": "Some of these results are doubtful; see the notes after them.", "values": {"static_permittivity": 11.7, "electronic_permittivity": 8.5, "ionic_permittivity": 3.24, "refractive_index": 2.92, "principal_refractive_indices": [2.866, 2.94, 2.94], "birefringence": 0.075, "reflectance_below_the_gap": 0.239, "electronic_polarisability_Å3_per_formula_unit": 53.9, "static_permittivity_tensor": [[12.0, 0, 0], [0, 12.0, 0], [0, 0, 11.2]], "electronic_permittivity_tensor": [[8.65, 0, 0], [0, 8.65, 0], [0, 0, 8.21]], "born_charges_e": [{"site": "Mn", "mean": 2.16, "tensor": [[2.05, 0, 0], [0, 2.05, 0], [0, 0, 2.39]]}, {"site": "In", "mean": 3.41, "tensor": [[2.63, 0, 0], [0, 2.63, 0], [0, 0, 4.97]]}, {"site": "Cr", "mean": 1.93, "tensor": [[1.74, 0, 0], [0, 2.88, -0.39], [0, -0.3, 1.16]]}, {"site": "Se1", "mean": -1.55, "tensor": [[-1.47, 0, 0], [0, -1.47, 0], [0, 0, -1.7]]}, {"site": "Se2", "mean": -1.74, "tensor": [[-1.84, 0.1, 0.42], [0.1, -1.73, -0.24], [0.27, -0.16, -1.64]]}], "infrared_active_frequencies_cm-1": [66, 77, 93, 127, 176, 178, 201, 212, 217, 221, 251, 266, 270, 274], "permittivity_that_each_adds": [0.65, 0.02, 0.14, 0.04, 0.37, 0.03, 0.47, 0.16, 0.0, 0.12, 1.02, 0.06, 0.08, 0.08], "other_optical_frequencies_cm-1": [89, 105, 109, 127, 136, 138, 165, 171, 206, 223, 227, 234], "highest_polar_longitudinal_frequency_cm-1": 281}, "structure": {"cell": {"a": 7.613, "c": 18.903}, "sites": [["Mn", "6c", 0, 0, 0.3738], ["In", "3a", 0, 0, 0], ["Cr", "9d", 0.5, 0, 0.5], ["Se", "6c", 0, 0, 0.239], ["Se", "18h", 0.1578, 0.8422, 0.0922]], "relaxed_in": "r²SCAN", "starting_structure": "a calculated one, made by putting other elements into a structure from the Materials Project or the Crystallography Open Database and relaxing it with the learned potential PET-OMat"}, "ground_state": {"method": "r²SCAN", "program": "dft", "energy_above_hull_meV_per_atom": 19, "magnetic_order": "ferromagnetic"}, "notes_on_the_results": {"notes": ["Perturbation theory here doesn't take r²SCAN with spin, so the electronic permittivity is HSE06's, on the same structure. The DFT code puts the error of ε∞ from its k-points at 0.12, or 1.4% of its mean, which is within the 5% that we allow.", "Of the 3.24 that the ions add to the mean permittivity, 1.02 comes from the vibration at 251 cm⁻¹ (kinetic energy 74% Cr and 24% Se), 0.65 from that at 66 cm⁻¹ (47% In, 42% Se and 11% Cr) and 0.47 from that at 201 cm⁻¹ (41% Mn, 41% Se and 14% In). The polar vibrations' mean frequency, weighted by what each adds and taken over inverse squares, is 121 cm⁻¹.", "The lowest optical vibration's kinetic energy is 47% In, 42% Se and 11% Cr, and the highest one's 84% Cr and 13% Se.", "Where the gap without exact exchange is narrow or closed, as it is here, HSE06's electronic permittivity can be far off.", "The structure's symmetry forbids piezoelectricity.", "For comparison, the crystal was relaxed again and calculated wholly in PBEsol, with a U of 2.8 eV on Cr and 3.9 eV on Mn. Its volume there is 0.1% smaller. Its gap on the k-mesh is then 0.26 eV. That gives a mean electronic permittivity of 11.36 and a static one of 14.3, with the lowest vibration at 58 cm⁻¹. That relaxation, and any run in PBEsol with phonons or Berry phases, count in this record's times, but not in its values.", "The remaining notes are on the crystal's structure and ground state.", "The gap depends on the magnetic order: on the k-points of the final runs in r²SCAN, an order with opposed spins at +2.7 meV per Mn or Cr atom has a gap about 0.5 eV wider than the given order's.", "Without a U, the gap in r²SCAN of a compound with moments on an open d shell can be several times too narrow."]}, "run_times": {"this_property": ["r²SCAN finite-difference Γ-point phonons with their ground state (14 atoms, 4×4×4 k-mesh, spin-polarised): 11 min on 4 vCPUs (Intel Xeon 6975P-C).", "r²SCAN single point with Berry-phase polarisation, 10 runs (14 atoms, 5×5×5 k-mesh, spin-polarised): 73 s to 3.6 min each on 16 vCPUs (AMD EPYC), summing to 22 min.", "r²SCAN single point with Berry-phase polarisation, 2 runs (14 atoms, 5×5×5 k-mesh, spin-polarised): 17 to 21 s each on one H100 GPU.", "HSE06 single point (14 atoms, 3×3×3 k-mesh, spin-polarised): 40 s on 16 vCPUs (AMD EPYC).", "HSE06 DFPT permittivity and Born charges with their ground state (14 atoms, 3×3×3 k-mesh, 6×6×6 k-mesh for the field's response in a reduced basis, 2×2×2 k-mesh for the exact exchange in that response, spin-polarised): 38 min on 32 vCPUs (AMD EPYC).", "PBEsol+U single point, 14 runs (14 atoms, spin-polarised): from 5 s (16 k-points, light settings) to 23 s (3×3×3 k-mesh) on 4 vCPUs, summing to 2.8 min.", "PBEsol+U search for the lowest filling of the orbitals, 2 runs (14 atoms, 2×2×2 k-mesh, spin-polarised, light settings): 13 s each on 4 vCPUs.", "PBEsol+U relaxation (14 atoms, 4×4×4 k-mesh, spin-polarised, 5 steps): 24 s on 4 vCPUs (Intel Xeon 6975P-C).", "PBEsol+U single point with band energies, 3 runs (14 atoms, 5×5×5 k-mesh, spin-polarised): from 25 s (bands at 33 k-points) to 60 s (bands at 61 k-points) on 4 vCPUs, summing to 2.1 min.", "PBEsol+U DFPT Γ-point phonons, permittivity and Born charges with their ground state (14 atoms, 5×5×5 k-mesh, 8×8×8 k-mesh for the field's response in a reduced basis, spin-polarised): 10 min on 32 vCPUs (AMD EPYC).", "Together these used 32 vCPU-hours and 37 s of an H100."]}}